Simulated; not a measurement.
{"formula": "Rb2ZnPd2O6", "space_group": "C2/m", "property": "relaxed structure and formation energy", "method": {"name": "r²SCAN", "program": "dft", "known_error": "On oxides and halides in our tests, it missed measured formation enthalpies by 0.07 eV per atom and volumes by 1% on average. Its competing phases and elements may have used any of our builds. Put on one zero, their energies agreed within 0.13 meV per atom in nine of ten, but about one magnetic run in fifty ended in another state."}, "notes": ["A learned potential took the relaxation's first steps, and DFT finished it. No distortion of lower symmetry was looked for, except any that an order of spins or orbitals brings, so the crystal may be unstable against one.", "The hull is built from a list of measured and predicted phases of these elements, in the same method. Most of those were relaxed by a learned potential and then loosely by DFT, which in a few left the potential's cell as it was.", "In our tests the cohesive energies of 22 transition metals missed by 0.4 eV per atom on average, and a compound carries its elements' errors in proportion.", "A label such as O1 counts that element's sites, in the structure's order.", "The formation energy is relative to bcc Rb, hcp Zn, fcc Pd (ferromagnetic in r²SCAN, unlike the real metal; the moments lower that metal by about 10 meV per Pd atom) and O₂ molecules.", "Our list of phases has no other structure of this formula, so none was compared.", "The gap of an oxide of Zn, Cd, In or tetravalent Sn in r²SCAN is often half the real one."], "structure": {"cell": {"a": 5.366, "b": 9.33, "c": 6.576, "beta": 104.9}, "sites": [["Rb", "4g", 0, 0.1651, 0], ["Zn", "2c", 0, 0, 0.5], ["Pd", "4h", 0, 0.3339, 0.5], ["O", "4i", 0.2964, 0, 0.3385], ["O", "8j", 0.2224, 0.1727, 0.659]], "relaxed_in": "r²SCAN", "before_relaxation": {"source": "a guess, made by putting other elements into another crystal's structure, and relaxing or resizing it with learned potentials", "space_group": "C2/m", "cell": {"a": 5.344, "b": 9.305, "c": 6.59, "beta": 104.76}, "sites": [["Rb", "4g", 0, 0.1645, 0], ["Zn", "2c", 0, 0, 0.5], ["Pd", "4h", 0, 0.3341, 0.5], ["O", "4i", 0.2942, 0, 0.3386], ["O", "8j", 0.2217, 0.1724, 0.6596]]}}, "values": {"formation_energy_eV_per_atom": -1.09, "energy_above_hull_meV_per_atom": 0, "cohesive_energy_eV_per_atom": 3.66, "band_gap_eV": 1.69, "gap_is_direct": false, "least_direct_gap_eV": 1.7, "density_g_per_cm3": 5.69, "volume_Å3_per_atom": 14.46, "magnetic_order": "none", "dimensions_of_bonding": 3, "is_polar": false, "nearest_neighbours_Å": {"Pd–O": 2.03, "Zn–O": 2.11, "Rb–O": 2.8}, "neighbours": {"Rb": "6 O (4 at 2.80 and 2 at 2.83 Å)", "Zn": "6 O (4 at 2.11 and 2 at 2.13 Å) [ZnO₆ octahedron, angles 81 to 99°]", "Pd": "6 O at 2.03 Å [PdO₆ octahedron, angles 80 to 97°]", "O1": "2 Pd at 2.03 Å, 1 Zn at 2.13 Å and 2 Rb at 2.83 Å", "O2": "2 Pd at 2.03 Å, 1 Zn at 2.11 Å and 2 Rb at 2.80 Å"}, "shortest_distances_of_other_pairs_Å": {"Rb–Rb": 3.08, "Zn–Pd": 3.1, "Pd–Pd": 3.1, "Rb–Zn": 3.63, "Rb–Pd": 3.65}, "lowest_mixture_of_other_formulas": [{"formula": "Rb2Pd3O7", "space_group": "P-1", "share_of_atoms": 0.545, "formation_energy_eV_per_atom": -0.858, "structure_is_from": "our own calculations"}, {"formula": "Rb3Pd2O4", "space_group": "Cmcm", "share_of_atoms": 0.204, "formation_energy_eV_per_atom": -1.129, "structure_is_by_analogy": true}, {"formula": "ZnO", "space_group": "P6_3mc", "share_of_atoms": 0.182, "formation_energy_eV_per_atom": -1.636, "structure_is_from": "the Materials Project"}, {"formula": "RbO2", "space_group": "Immm", "share_of_atoms": 0.068, "formation_energy_eV_per_atom": -0.936, "structure_is_by_analogy": true}], "energy_above_that_mixture_meV_per_atom": -30}, "notes_on_the_results": {"notes": ["Through its 6 O, Zn shares edges with 6 Pd. Through its 6 O, Pd shares edges with 3 Zn and 3 Pd. That count leaves out Rb.", "The relaxed crystal is itself among the listed phases, one built by analogy with a form of K₂ZnPd₂O₆.", "No moments survive from a start with parallel spins.", "The band gap is indirect, from a point near k = (0.23, 1, 0.33) to a point near k = (0.63, 0, −0.41). At their nearest, the two edges' k-points lie 0.20 Å⁻¹ apart. The least direct gap lies at a point near k = (0.62, 0.01, −0.44). Here k is in the reciprocal axes of the conventional cell."]}, "run_times": {"relaxation_and_ground_state": ["The learned potential PET-MAD, first guess at the structure, which DFT may not use (11 atoms): 13 s on 4 vCPUs (AMD EPYC).", "r²SCAN single point, 2 runs (11 atoms): 20 s (75 k-points, spin-polarised) and 26 s (245 k-points) on 4 vCPUs (Intel Xeon).", "r²SCAN relaxation (11 atoms, 75 k-points, 5 steps): 15 s on 4 vCPUs (Intel Xeon).", "r²SCAN single point with band energies (11 atoms, 75 k-points, bands at 116 k-points): 22 s on 16 vCPUs (Intel Xeon).", "r²SCAN single point with band energies, 2 runs (11 atoms, 75 k-points): 16 s (bands at 46 k-points) and 25 s (bands at 85 k-points) on 4 vCPUs (Intel Xeon).", "Together these used 14 vCPU-minutes."]}}